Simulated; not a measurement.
{"formula": "SrCaMgSbAs", "space_group": "Cmc2_1", "property": "doping limits", "method": {"name": "r²SCAN+rVV10 supercells of the charged native defects, at one k-point, corrected for their size, and set against HSE06's band edges", "program": "VASP 6.6.1, with our DFT code for the band edges and the permittivity, and pydefect 0.10.1 for the correction", "known_error": "Where two crystals' limits differed by 0.75 eV or more, the one with the lower value had reached the higher measured carrier density in 26 of 26 p-type pairs, mostly against three oxides, and 36 of 47 n-type ones, and in wide gaps the limits can be too hopeful by 0.7 eV or more."}, "notes": ["A limit is the Fermi level at which the first of these native defects costs nothing, and says nothing of whether a dopant dissolves or is shallow.", "The remaining notes are on the crystal's structure and ground state.", "The gap in r²SCAN+rVV10 is typically 20 to 30% too narrow, by our tests.", "With spin–orbit coupling a gap in r²SCAN+rVV10 is usually too narrow, so it needn't be nearer the real one than the gap without."], "structure": {"cell": {"a": 4.494, "b": 17.094, "c": 7.605}, "sites": [["Sr", "4a", 0, 0.2106, 0], ["Ca", "4a", 0, 0.0344, 0.3557], ["Mg", "4a", 0, 0.4036, 0.1879], ["Sb", "4a", 0, 0.4348, 0.5639], ["As", "4a", 0, 0.1676, 0.5975]], "relaxed_in": "r²SCAN+rVV10", "starting_structure": "a calculated one from the Open Quantum Materials Database"}, "values": {"host_band_gap_eV": 1.56, "p_type_limit_above_valence_band_eV": 0.16, "n_type_limit_below_conduction_band_eV": -0.28, "growth_for_these_limits": "the best for each doping"}, "ground_state": {"method": "r²SCAN+rVV10", "program": "our DFT code", "energy_above_hull_meV_per_atom": 0, "magnetic_order": "none"}, "notes_on_the_results": {"notes": ["The limits are from vacancies of Sr, Ca, Mg, Sb and As; interstitial Sr, Ca, Mg, Sb and As; the antisites As on Sr, As on Ca, As on Mg, Sb on Sr, Sb on Ca, Sb on Mg, Sr on As, Sr on Sb, Ca on As, Ca on Sb, Mg on As and Mg on Sb. Net charges are in brackets, with any spin. With its electrons paired, each is taken at its usual charges, or, if it has none, at growing charges of both signs, up to one that is too great for it, and beyond 4 only as far as its ions' full charges lead. Unpaired electrons are tried where one of those states has a level for them. A listed state needn't be the defect's stable one anywhere in the gap, and at a high charge may include carriers that the host traps beside it. The supercell has 50 atoms, and its images lie 11.7 Å apart. There, at one mean-value k-point, away from Γ, VASP relaxed 236 defect structures with PBEsol, and then, with r²SCAN+rVV10, each defect's best at each charge that it held. A relaxation stops, often at its first step in the second functional, once it is predicted to gain under 4 meV more in the first or 8 meV in the second, and that gain is counted. One that runs out of steps may have up to 50 meV left. The size correction (after Kumagai and Oba) uses a static permittivity of 13.5 to 15.1 by axis.", "Aligned by the mean electrostatic potential, HSE06's valence-band top lies 0.20 eV below r²SCAN+rVV10's, and its conduction-band bottom 0.08 eV above r²SCAN+rVV10's, whose gap is 1.29 eV with the supercell's settings. These values leave out spin–orbit coupling, which narrows the ground state's gap by 0.14 eV. The chemical potentials are bounded by the crystal's competing phases, calculated in our DFT code with r²SCAN+rVV10 at 0 K. Any lower form of its own formula is ignored.", "p-type limit: 0.16 eV, counted from the valence-band top into the gap. With the Fermi level there, interstitial Mg (2+) costs nothing. By HSE06's edges that is too near the edge to tell whether p-type doping is hindered. This is in the growth that favours p-type doping most, with chemical potentials, counted from the elements at 0 K, of −1.47 eV for Sr, −1.37 eV for Ca, −0.66 eV for Mg, −1.01 eV for Sb and −1.51 eV for As, in equilibrium with solid SrMg₂As₂ from the Materials Project, solid Ca₁₆Sb₁₁ from Alexandria, solid Sr₂Ca₃Sb₄ (structure by analogy) and solid SrCaMgAs₂ (structure by analogy). The limit depends on how stable solid Sr₂Ca₃Sb₄ and solid SrCaMgAs₂ really are, for which only a predicted structure was used.", "In that growth, with the Fermi level at the valence-band top, the formation energies, in the order in which the donors would pin it, are −0.31 eV for interstitial Mg (2+), −0.11 eV for interstitial Ca (2+), 0.27 eV for interstitial Sr (2+), 1.21 eV for the Sb vacancy (3+), 2.40 eV for Ca on Sb (5+), 1.96 eV for Ca on Sb (4+, spin 1/2), 2.10 eV for Mg on As (4+, spin 1/2), 1.58 eV for Mg on As (3+), 1.08 eV for the Sb vacancy (2+, spin 1/2), 1.17 eV for the As vacancy (2+, spin 1/2), 2.36 eV for Sr on Sb (4+, spin 1/2), 3.09 eV for Sr on Sb (5+), 3.14 eV for Mg on As (5+), 1.89 eV for the As vacancy (3+), 2.00 eV for Ca on Sb (3+), 2.18 eV for interstitial Sb (3+), 2.19 eV for Sr on Sb (3+), 2.97 eV for Sr on As (4+, spin 1/2), 2.24 eV for Sb on Mg (3+), 2.32 eV for Sr on As (3+), 2.33 eV for Ca on As (3+), 2.43 eV for Mg on Sb (3+), 2.51 eV for interstitial As (3+), 1.90 eV for interstitial Sb (2+, spin 1/2), 2.06 eV for Sb on Mg (2+, spin 1/2), 2.16 eV for Mg on As (2+, spin 1/2), 2.44 eV for interstitial As (2+, spin 1/2), 2.44 eV for Mg on Sb (2+, spin 1/2), 2.69 eV for As on Mg (2+, spin 1/2), 1.36 eV for interstitial Ca (+, spin 1/2), 1.36 eV for the As vacancy (+), 2.72 eV for Ca on Sb (2+, spin 1/2), 2.81 eV for Sr on Sb (2+, spin 1/2), 2.92 eV for Sr on As (2+, spin 1/2), 2.99 eV for Ca on As (2+, spin 1/2), 1.53 eV for the Sb vacancy (+), 1.82 eV for interstitial Sb (+), 2.03 eV for interstitial As (+), 2.22 eV for Sb on Mg (+), 2.29 eV for Sb on Ca (+), 2.60 eV for As on Mg (+), 2.84 eV for Sb on Sr (+), 2.95 eV for Mg on Sb (+, spin 1), 3.24 eV for Mg on As (+, spin 1), 3.28 eV for As on Ca (+), 3.80 eV for As on Sr (+), 3.82 eV for Ca on Sb (+), 3.83 eV for Sr on Sb (+), 3.88 eV for Sr on As (+, spin 1) and 3.95 eV for Ca on As (+, spin 1). Where a defect costs more at a greater charge, by these energies it never takes that charge with the Fermi level in the gap. For Ca on As (5+) there is only a rough estimate from PBEsol, by which it would pin the Fermi level later. Interstitial Mg (2+) has 3 As at 2.73 to 2.84 Å, 1 Sb at 2.80 Å, 1 Sr at 3.13 Å and 1 Mg at 3.21 Å, and one Sr atom has moved 1.1 Å away from it.", "n-type limit: −0.28 eV, counted from the conduction-band bottom into the gap, and so inside the band. Only with the Fermi level there would the Mg vacancy (2−) cost nothing. By HSE06's edges that is too near the edge to tell whether n-type doping is hindered. This is in the growth that favours n-type doping most, with chemical potentials, counted from the elements at 0 K, of −0.92 eV for Sr, −0.83 eV for Ca, −0.12 eV for Mg, −1.82 eV for Sb and −2.32 eV for As, in equilibrium with solid SrMg₂As₂ from the Materials Project, solid SrCaMgAs₂ (structure by analogy), solid Ca₅Sb₂As (structure by analogy) and solid Sr₂MgSb₂ from OQMD. The limit depends on how stable solid Ca₅Sb₂As and solid Sr₂MgSb₂ really are, for which only a predicted structure was used.", "In that growth, with the Fermi level at the conduction-band bottom, the formation energies, in the order in which the acceptors would pin it, are 0.57 eV for the Mg vacancy (2−), 1.22 eV for the Ca vacancy (2−), 1.54 eV for the Sr vacancy (2−), 2.88 eV for the As vacancy (3−, spin 1), 3.18 eV for Mg on As (3−), 2.20 eV for the As vacancy (2−, spin 1/2), 3.41 eV for Mg on Sb (3−), 5.69 eV for Sb on Sr (5−), 4.89 eV for Sb on Sr (4−, spin 1/2), 2.46 eV for Mg on As (2−, spin 1/2), 2.52 eV for Mg on Sb (2−, spin 1/2), 6.43 eV for As on Sr (5−), 3.93 eV for Sb on Ca (3−), 3.97 eV for Sb on Sr (3−), 6.84 eV for As on Ca (5−), 4.16 eV for As on Sr (3−), 4.18 eV for As on Ca (3−), 5.58 eV for As on Sr (4−, spin 1/2), 1.82 eV for the As vacancy (−, spin 1), 5.62 eV for Ca on As (3−), 5.71 eV for Ca on Sb (3−), 3.95 eV for Sb on Sr (2−, spin 1/2), 3.98 eV for Sb on Ca (2−, spin 1/2), 5.98 eV for Sr on Sb (3−), 4.32 eV for As on Ca (2−, spin 1/2), 2.24 eV for Mg on Sb (−, spin 1), 2.24 eV for interstitial As (−), 2.30 eV for Mg on As (−, spin 1), 4.63 eV for Sr on As (2−, spin 1/2), 2.32 eV for interstitial Sb (−), 4.65 eV for As on Sr (2−, spin 1/2), 4.70 eV for Ca on As (2−, spin 1/2), 4.75 eV for Ca on Sb (2−, spin 1/2), 2.44 eV for the Sb vacancy (−), 4.17 eV for Sr on As (−), 4.20 eV for Ca on As (−, spin 1), 4.27 eV for Sb on Sr (−), 4.40 eV for Sb on Ca (−), 4.52 eV for Ca on Sb (−), 4.53 eV for As on Ca (−), 4.60 eV for Sr on Sb (−) and 4.98 eV for As on Sr (−). Where a defect costs more at a greater charge, by these energies it never takes that charge with the Fermi level in the gap. Around the Mg vacancy (2−), its 2 nearest As (at first 2.65 Å away) move about 0.1 Å outwards, and its 2 nearest Sb (at first 2.91 Å away) move about 0.1 Å outwards.", "As on Sr (3+), As on Sr (2+), As on Ca (3+), As on Ca (2+), As on Mg (3+), Sb on Sr (3+), Sb on Sr (2+), Sb on Ca (3+), Sb on Ca (2+), Sr on As (5+), Mg on Sb (5+) and Mg on Sb (4+) are left out, since each doesn't hold that charge here, and takes electrons from the valence band or from distant atoms. The Sb vacancy (3−), the Sb vacancy (2−), interstitial As (3−), interstitial As (2−), interstitial Sb (3−), interstitial Sb (2−), As on Ca (4−), Sb on Ca (5−), Sb on Ca (4−), Sr on As (3−) and Sr on Sb (2−) are left out, since each doesn't hold that charge here, and gives electrons to the conduction band or to distant atoms. Whether a defect holds a charge was tested only in PBEsol or r²SCAN, so a state that is left out might be held with the Fermi level between r²SCAN's band edge and HSE06's. Both limits lie beyond r²SCAN's own band edges, so such a state could pin the Fermi level sooner. A hole or an electron in a wide orbital that is made of a band's own states is taken to move with that band's edge from r²SCAN to HSE06. The formation energies above include that change, which is 0.39 eV for the As vacancy (3+), 0.20 eV for Sr on As (4+, spin 1/2), 0.39 eV for Mg on As (5+), 0.20 eV for Mg on As (4+, spin 1/2), 0.08 eV for the As vacancy (3−, spin 1), 0.08 eV for the As vacancy (2−, spin 1/2), 0.08 eV for Sr on As (2−, spin 1/2), 0.15 eV for Sr on Sb (−), 0.31 eV for Sr on Sb (3−), 0.08 eV for Ca on As (−, spin 1), 0.15 eV for Ca on As (3−), 0.08 eV for Ca on As (2−, spin 1/2), 0.15 eV for Ca on Sb (−), 0.31 eV for Ca on Sb (3−), 0.15 eV for Ca on Sb (2−, spin 1/2) and 0.15 eV for Mg on Sb (3−)."]}, "run_times": {"this_property": ["Our DFT code, r²SCAN single point, 2 runs (10 atoms): 16 s (45 k-points) and 40 s (160 k-points) on 4 vCPUs (Intel Xeon).", "Our DFT code, r²SCAN single point with band energies, 2 runs (10 atoms, 45 k-points): 20 s (bands at 8 k-points) and 54 s (bands at 62 k-points) on 4 vCPUs (Intel Xeon).", "Our DFT code, HSE06 single point with band energies (10 atoms, 48 k-points, bands at 1 k-point): 2.4 min on 16 vCPUs (Intel Xeon).", "Our DFT code, r²SCAN single point with band energies (10 atoms, 80 k-points, bands at 4 k-points): 21 s on 4 vCPUs (Intel Xeon).", "Our DFT code, r²SCAN DFPT Γ-point phonons, permittivity and Born charges with their ground state (10 atoms, 80 k-points, further k-points of its own for the field's response): 56 s on 16 vCPUs (AMD EPYC).", "pydefect, finite-size charge corrections, 339 runs: 2 to 3 s each on 4 vCPUs, summing to 14 min.", "Its runs, timed or not, include those on the perfect crystal, and any on an element, but not those behind its hull of competing phases."]}}